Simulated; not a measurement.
{"formula": "BaCuSi2P3", "space_group": "P2_1/m", "property": "surface energy and band edges", "of": {"face": "(0 1 0)", "terminations": ["SiP, with SiP at 1.15 Å beneath it as cut", "BaCuP, with SiP at 1.97 Å beneath it as cut"]}, "method": {"name": "r²SCAN on a slab, with HSE06 for the band edges that are marked so", "program": "dft", "known_error": "In our tests on ten faces, ionisation energies were on average 0.4 eV off in HSE06 and 0.8 in r²SCAN, and up to 1.1 and 1.7 too low (MgO), and seven faces' affinities 0.3 and 0.4 eV off on average, and up to 0.9 and 1.2; the surface energy is untested."}, "notes": ["The cut breaks 10.0 Ba–P (3.38 to 3.56 Å), 3.3 Cu–P (2.32 Å), 3.3 Cu–Si (2.85 Å) and 3.3 Si–P (2.25 Å) bonds per nm², for the two new faces together.", "The slab's two sides differ, so its energy and stress are their means, and any pair of numbers is in the order of the terminations.", "The slab is bare and stoichiometric. A learned potential (PET-OMat) chose its cut and starting positions, from which r²SCAN relaxed it, with its middle held. A reconstruction may have been missed."], "structure": {"cell": {"a": 4.56, "b": 10.198, "c": 6.97, "beta": 109.24}, "sites": [["Ba", "2e", 0.2207, 0.25, 0.0088], ["Cu", "2e", 0.4138, 0.25, 0.5973], ["Si", "4f", 0.231, 0.559, 0.5274], ["P", "2e", 0.9147, 0.25, 0.3685], ["P", "4f", 0.3785, 0.5539, 0.2467]], "relaxed_in": "r²SCAN", "starting_structure": "a calculated one from the Open Quantum Materials Database", "slab": {"atoms": 42, "thickness_A": 30.6, "surface_cell": {"a": 4.56, "b": 6.96, "gamma": 71.0}}}, "values": {"mean_surface_energy_J_per_m2": 0.79, "ionisation_energy_eV": [5.24, 3.71], "electron_affinity_eV": [4.47, 2.94], "ionisation_energy_hse06_eV": [5.41, 3.91], "electron_affinity_hse06_eV": [4.27, 2.78], "mean_tensile_surface_stress_averaged_over_directions_N_per_m": 0.0, "outer_atoms_move_out_from_slab_middle_A": [{"Si": -0.51, "P": -0.07}, {"Ba": -0.35, "Cu": -0.15, "P": 0.24}]}, "ground_state": {"method": "r²SCAN", "program": "dft", "energy_above_hull_meV_per_atom": 9, "magnetic_order": "none"}, "notes_on_the_results": {"notes": ["The remaining notes are on the crystal's structure and ground state.", "At its size, the gap in r²SCAN is typically 20 to 40% too narrow, by our tests, and can be under half the real one."]}, "run_times": {"this_property": ["The learned potential PET-OMat, first guess at the structure, which DFT may not use (14 atoms): 8 s on 4 vCPUs (Intel Xeon).", "The learned potential PET-OMat, screening and relaxations of candidate slabs, 3 runs (at most 128 atoms): from 54 s (1 face) to 4.8 min (13 faces) on 16 vCPUs (Intel Xeon), summing to 6.8 min.", "r²SCAN relaxation in a fixed cell, 6 runs (cell with vacuum): from 19 s (28 atoms, 15 k-points, 6 steps) to 65 s (84 atoms, 9 k-points, 5 steps) on 16 vCPUs (AMD EPYC), summing to 4.0 min.", "r²SCAN single point, 10 runs: from 11 s (14 atoms, 140 k-points) to 54 s (84 atoms, 9 k-points, cell with vacuum) on 16 vCPUs (AMD EPYC), summing to 4.8 min.", "r²SCAN single point, 3 runs: from 15 s (14 atoms, 99 k-points) to 61 s (28 atoms, 8 k-points, cell with vacuum) on 4 vCPUs, summing to 94 s.", "r²SCAN single point with band energies, 3 runs (cell with vacuum): from 44 s (42 atoms, 21 k-points, bands at 18 k-points) to 82 s (42 atoms, 35 k-points, bands at 29 k-points) on 16 vCPUs (AMD EPYC), summing to 3.4 min.", "r²SCAN single point with band energies, 2 runs (14 atoms, bands at 1 k-point): 12 s (48 k-points) and 14 s (81 k-points) on 4 vCPUs (AMD EPYC).", "HSE06 single point with band energies (14 atoms, 48 k-points, bands at 2 k-points): 27 s on 16 vCPUs (AMD EPYC).", "HSE06 single point, 3 runs (cell with vacuum): from 9.7 min (28 atoms, 8 k-points) to 91 min (56 atoms, 4 k-points) on 16 vCPUs (AMD EPYC), summing to 1.9 h.", "Together these used 36 vCPU-hours.", "These runs were for 3 cuts of its faces together."]}}